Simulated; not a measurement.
{"formula": "CdTe", "space_group": "P6_3mc", "property": "point defect", "of": {"defect": "O on Te's site"}, "method": {"name": "HSE06 supercell at one k-point, with the atoms held where r²SCAN+rVV10 left them after a search in PBEsol, and corrected for its size", "program": "VASP 6.6.1, with our DFT code for the band gap and the permittivities, and pydefect 0.10.1 for the correction", "known_error": "This sort of defect wasn't checked systematically, but donors' levels deeper than 0.1 eV were 0.3 eV from measured ones on average, and anion vacancies' 0.5 eV."}, "notes": ["Charges from +2 to −2 were calculated, in a supercell of 48 atoms whose images lie 11.9 Å apart. There, at one mean-value k-point, away from Γ, VASP relaxed 15 defect structures with PBEsol, and then, with r²SCAN+rVV10, the best at each charge that the defect held. A relaxation stops, often at its first step in the second functional, once it is predicted to gain under 4 meV more in the first or 8 meV in the second, and that gain is counted. One that runs out of steps may have up to 50 meV left. The size correction (after Kumagai and Oba) uses a static permittivity of 10.0 to 10.4 by axis.", "An electron that might trap itself beside it wasn't sought. Only the nearest neighbours are listed, so longer bonds may be left out.", "The remaining notes are on the crystal's structure and ground state.", "The gap in r²SCAN+rVV10 is typically 20 to 30% too narrow, by our tests.", "With spin–orbit coupling a gap in r²SCAN+rVV10 is usually too narrow, so it needn't be nearer the real one than the gap without."], "caution": "Some of these results are doubtful; see the notes after them.", "values": {"host_band_gap_eV": 1.61, "stable_charges": [0], "transition_levels": []}, "structure": {"cell": {"a": 4.605, "c": 7.55}, "sites": [["Cd", "2b", "1/3", "2/3", 0], ["Te", "2b", "1/3", "2/3", 0.3742]], "relaxed_in": "r²SCAN+rVV10", "starting_structure": "a calculated one from the Materials Project"}, "ground_state": {"method": "r²SCAN+rVV10", "program": "our DFT code", "energy_above_hull_meV_per_atom": 0, "magnetic_order": "none"}, "notes_on_the_results": {"notes": ["VASP then ran HSE06 on two of the defect's structures and on the perfect cell, with the atoms held. Those are the states that were stable in r²SCAN or might become so, and the hybrid hasn't tested any other charge. The valence-band top is the perfect cell's highest level, moved by r²SCAN's step from its k-point to the true top, and the gap of 1.6 eV is HSE06's by our DFT code. These values leave out spin–orbit coupling, which narrows the ground state's gap by 0.26 eV.", "The defect is neutral at every Fermi level, with no level found in the gap. No positive state was found to be stable in the gap. No negative state was found to be stable in the gap (though the crossing (0/−1) lies only 0.24 eV inside the conduction band).", "Counting from the valence-band top, the study from r²SCAN+rVV10's energies, in the same gap, has no level in the gap.", "At a charge of 0, it has 4 Cd at 2.30 Å, where Te had 4 Cd at 2.82 Å.", "Another form of this crystal is 3 meV per atom lower, so this one may be unstable to a distortion that this supercell can't hold."]}, "run_times": {"this_property": ["Our DFT code, r²SCAN single point, 2 runs (4 atoms): 6 s (75 k-points) and 7 s (320 k-points) on 4 vCPUs (AMD EPYC).", "Our DFT code, r²SCAN single point with band energies, 3 runs (4 atoms): from 6 s (75 k-points, bands at 3 k-points) to 10 s (75 k-points, bands at 60 k-points) on 4 vCPUs, summing to 22 s.", "Our DFT code, HSE06 single point (4 atoms, 144 k-points): 20 s on 16 vCPUs (AMD EPYC).", "Our DFT code, r²SCAN DFPT Γ-point phonons, permittivity and Born charges with their ground state (4 atoms, 196 k-points, 600-point k-mesh for the density and further k-points of its own for the field's response): 91 s on 4 vCPUs (AMD EPYC).", "pydefect, finite-size charge corrections, 18 runs: 2 to 4 s each on 4 vCPUs, summing to 44 s.", "Its runs, timed or not, include those on the perfect crystal, and the semilocal search for the defect's structures."]}}